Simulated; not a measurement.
{"formula": "Sr2TaMoO6", "space_group": "I4/m", "property": "magnetic ordering temperature, exchange couplings and magnons", "method": {"name": "r²SCAN linear response, with a classical Monte Carlo", "program": "The DFT code and UppASD 6.0.2", "known_error": "On insulators it came within a fifth of the measured ordering temperature for 10 of 16 in our first test, but within a quarter for only 3 of 11 in a second, where it gave 0.5 to 5 times the measured one."}, "notes": ["These values belong to the calculated collinear order, which may well not be the real one, and another order would have others.", "The spins are turned slightly, with all the electrons free to relax, and the energy is mapped on E = −Σ J e·e over pairs of unit vectors, so a positive J favours parallel spins.", "The response is on a k-mesh of 108 points, with 212 empty bands and a smearing of 0.05 eV.", "The response leaves out the U with which the crystal was relaxed.", "The model leaves out anisotropy, which can hold a collinear order against a small gain.", "The Curie–Weiss temperature is much rougher than an ordering temperature, and can have the wrong sign where couplings compete.", "A coupling's neighbours are the number of such pairs that an atom of its first site has, on average.", "With the same couplings, quantum spins S would have mean-field and Curie–Weiss temperatures (S + 1)/S times as large as these classical ones.", "The values leave out spin–orbit coupling.", "The remaining notes are on the crystal's structure and ground state.", "The gap in r²SCAN+U may be too narrow, but a U on Mo or W can also open a gap in a crystal that is really a metal.", "r²SCAN+U can choose the wrong magnetic order, or give one to a crystal that really has none."], "caution": "Some of these results are doubtful; see the notes after them.", "structure": {"cell": {"a": 5.674, "c": 8.161}, "sites": [["Sr", "4d", 0, 0.5, 0.25], ["Ta", "2a", 0, 0, 0], ["Mo", "2b", 0, 0, 0.5], ["O", "4e", 0, 0, 0.2428], ["O", "8h", 0.194, 0.2902, 0]], "relaxed_in": "r²SCAN+U (U = 2.7 eV on Mo)", "starting_structure": "a calculated one, made by putting other elements into a structure from the Materials Project or the Crystallography Open Database and relaxing it with the learned potential PET-OMat"}, "values": {"neel_temperature_K": null, "mean_field_temperature_K": null, "curie_weiss_temperature_K": -438, "model_keeps_the_order": false, "magnon_bandwidth_meV": null, "mean_spins_with_what_they_induce_μB": {"Mo": 2.84}, "chief_couplings": [{"pair": "Mo–Mo", "distance_Å": 5.67, "neighbours": 4, "spins": "parallel", "J_meV": -10.5}, {"pair": "Mo–Mo", "distance_Å": 5.72, "neighbours": 8, "spins": "opposed", "J_meV": -9.0}, {"pair": "Mo–Mo", "distance_Å": 8.16, "neighbours": 2, "spins": "parallel", "J_meV": 0.8}]}, "ground_state": {"method": "r²SCAN+U", "program": "dft", "energy_above_hull_meV_per_atom": 0, "magnetic_order": "antiferromagnetic"}, "notes_on_the_results": {"notes": ["In this calculation it is an insulator.", "All of one atom's couplings add up to: Mo +32.4 meV. In such a sum each counts as positive where it favours this order. The model fades them out between 7 and 14 Å, and each sum is of the faded ones, though the chief couplings are given whole. In the model, parallel spins lie 73 meV per spin above this order, with the structure held.", "Cooled in UppASD, the model ends in another collinear order, 5.9 meV per spin below this order. That gain is 26.7% of the cooled state's energy. In that state the Mo–Mo pairs at 5.67 Å that are parallel in this order have a mean cosine of −1.00, and the Mo–Mo pairs at 5.72 Å that are opposed in this order have a mean cosine of 0.00.", "In a classical Monte Carlo (UppASD) the cooled state orders at 85 K, against 171 K in mean field. Since that state isn't the collinear order that was calculated, neither of its temperatures is given as a value. Couplings from small turns may not hold so far from the calculated order, so they suggest only that turning some spins would lower it.", "The remaining notes are on the crystal's structure and ground state.", "The lowest calculated mixture of competing phases rests on the fitted energy of Mo, with which that metal's compounds are usually off by 0.1 eV for each of its atoms, and seldom by over 0.3. Alloys and other metal-rich compounds of Mo are left out in r²SCAN+U, and one of them might lower the mixture."]}, "run_times": {"this_property": ["r²SCAN single point (20 atoms, 64 k-points, spin-polarised, light settings): 14 s on 4 vCPUs (AMD EPYC).", "r²SCAN single point with exchange couplings (20 atoms, 108 k-points, spin-polarised): 2.5 min on 16 vCPUs (AMD EPYC).", "UppASD, classical Heisenberg Monte Carlo temperature scan with the model's ground state (2 spins and 86 couplings per cell, supercells of some thousands of spins): 25 s on 16 vCPUs (Intel Xeon).", "Together these used 48 vCPU-minutes."]}}